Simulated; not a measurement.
{"formula": "C12H36Br8N6O2Pd3", "space_group": "P-1", "property": "relaxed structure and formation energy", "method": {"name": "r²SCAN+rVV10", "program": "dft", "known_error": "On molecular and organic crystals with hydrogen in our tests, none with a Hubbard U, it put 14 formation energies 0.1 eV per atom below their measured enthalpies, and made volumes 5% too small, on average. Its competing phases and elements may have used any of our builds. Put on one zero, their energies agreed within 0.13 meV per atom in nine of ten, but about one magnetic run in fifty ended in another state."}, "notes": ["The hull is built from a list of measured and predicted phases of these elements, in the same method. Most of those were relaxed by a learned potential and then loosely by DFT, which in a few left the potential's cell as it was.", "In our tests the cohesive energies of 22 transition metals missed by 0.4 eV per atom on average, and a compound carries its elements' errors in proportion.", "The formation energy leaves out zero-point energy, which matters with so much hydrogen, and in our tests those of compounds rich in N–H bonds lay 0.06 to 0.19 eV per atom below their measured enthalpies.", "The cohesive energy is relative to free atoms, and not to free molecules.", "An organic compound can lie far above the hull and still keep, since its bonds change only over high barriers.", "The groups are judged by their atoms' distances, and leave out bonds to metals.", "A label such as N1 counts that element's sites, in the structure's order.", "Our list of phases has no other structure of this formula, so none was compared."], "caution": "Some of these results are doubtful; see the notes after them.", "structure": {"cell": {"a": 8.783, "b": 8.847, "c": 11.446, "alpha": 69.16, "beta": 75.57, "gamma": 60.2}, "sites": [["N", "2i", 0.123, 0.526, 0.6963], ["N", "2i", 0.3107, 0.9231, 0.6643], ["N", "2i", 0.4703, 0.3231, 0.8119], ["H", "2i", 0.0435, 0.7076, 0.4158], ["H", "2i", 0.0652, 0.334, 0.1797], ["H", "2i", 0.0355, 0.8724, 0.6495], ["H", "2i", 0.0391, 0.8757, 0.8018], ["H", "2i", 0.0591, 0.4469, 0.7246], ["H", "2i", 0.0767, 0.619, 0.6128], ["H", "2i", 0.116, 0.8306, 0.4204], ["H", "2i", 0.1173, 0.5713, 0.9809], ["H", "2i", 0.1644, 0.3748, 0.9424], ["H", "2i", 0.2163, 1.0216, 0.6032], ["H", "2i", 0.2932, 0.9714, 0.739], ["H", "2i", 0.356, 0.6879, 0.6302], ["H", "2i", 0.3446, 0.704, 0.8944], ["H", "2i", 0.4255, 0.393, 0.9761], ["H", "2i", 0.4053, 0.6872, 0.2144], ["H", "2i", 0.4332, 0.9027, 0.6188], ["H", "2i", 0.4641, 0.4071, 0.1982], ["H", "2i", 0.4894, 0.1984, 0.8707], ["Pd", "1a", 0, 0, 0], ["Pd", "2i", 0.3769, 0.3382, 0.6586], ["C", "2i", 0.0759, 0.6231, 0.7921], ["C", "2i", 0.1024, 0.793, 0.7353], ["C", "2i", 0.1766, 0.5009, 0.9076], ["C", "2i", 0.2958, 0.7489, 0.7084], ["C", "2i", 0.3704, 0.4577, 0.8849], ["C", "2i", 0.3957, 0.6283, 0.8242], ["O", "2i", 0.0171, 0.8013, 0.4535], ["Br", "2i", 0.1257, 0.7151, 0.1649], ["Br", "2i", 0.2831, 0.0133, 0.9466], ["Br", "2i", 0.2797, 0.349, 0.4709], ["Br", "2i", 0.3395, 0.9242, 0.3645]], "relaxed_in": "r²SCAN+rVV10", "before_relaxation": {"source": "a measured one from the Crystallography Open Database", "space_group": "P-1", "cell": {"a": 8.831, "b": 8.878, "c": 11.51, "alpha": 69.09, "beta": 76.25, "gamma": 60.9}, "sites": [["N", "2i", 0.1294, 0.5158, 0.6963], ["N", "2i", 0.3198, 0.9093, 0.6625], ["N", "2i", 0.4706, 0.3132, 0.8141], ["H", "2i", 0.009, 0.756, 0.402], ["H", "2i", 0.0427, 0.3485, 0.1837], ["H", "2i", 0.052, 0.8514, 0.656], ["H", "2i", 0.0564, 0.8578, 0.7896], ["H", "2i", 0.0613, 0.4594, 0.7166], ["H", "2i", 0.0968, 0.6002, 0.623], ["H", "2i", 0.099, 0.836, 0.413], ["H", "2i", 0.1286, 0.5528, 0.9724], ["H", "2i", 0.169, 0.3826, 0.9354], ["H", "2i", 0.2645, 0.9797, 0.5935], ["H", "2i", 0.2739, 0.9657, 0.7216], ["H", "2i", 0.3508, 0.6764, 0.641], ["H", "2i", 0.3639, 0.6856, 0.8823], ["H", "2i", 0.4212, 0.3935, 0.9673], ["H", "2i", 0.4239, 0.689, 0.2105], ["H", "2i", 0.4319, 0.8842, 0.6463], ["H", "2i", 0.4762, 0.4171, 0.2001], ["H", "2i", 0.4878, 0.2053, 0.8686], ["Pd", "1a", 0, 0, 0], ["Pd", "2i", 0.3785, 0.3294, 0.6615], ["C", "2i", 0.0814, 0.6141, 0.791], ["C", "2i", 0.109, 0.7833, 0.7332], ["C", "2i", 0.1808, 0.4935, 0.9068], ["C", "2i", 0.3012, 0.7376, 0.7066], ["C", "2i", 0.3744, 0.4479, 0.8853], ["C", "2i", 0.4008, 0.6174, 0.8228], ["O", "2i", 0.0198, 0.8036, 0.4502], ["Br", "2i", 0.1269, 0.7164, 0.1616], ["Br", "2i", 0.2805, 0.0073, 0.9395], ["Br", "2i", 0.2811, 0.343, 0.4758], ["Br", "2i", 0.343, 0.9263, 0.361]]}}, "values": {"formation_energy_eV_per_atom": -0.381, "energy_above_hull_meV_per_atom": 95, "cohesive_energy_eV_per_atom": 3.91, "band_gap_eV": 1.83, "gap_is_direct": true, "least_direct_gap_eV": 1.83, "density_g_per_cm3": 2.9, "volume_Å3_per_atom": 10.72, "magnetic_order": "none", "covalent_groups_of_non_metals_per_formula_unit": {"C6H16N3": 2, "H2O": 2}, "dimensions_of_bonding": 0, "is_polar": false, "nearest_neighbours_Å": {"H–O": 0.97, "N–H": 1.02, "H–C": 1.09, "N–Pd": 2.05, "H–Br": 2.36, "Pd–Br": 2.45}, "neighbours": {"N1 and N3": "2 H at 1.02 to 1.03 Å (104 to 107° apart), 1 C at 1.48 Å and 1 Pd at 2.05 to 2.07 Å (C–N–Pd 122 to 123°)", "N2": "3 H (2 at 1.03 and 1 at 1.04 Å) and 1 C at 1.50 Å", "H1": "1 O at 0.97 Å, facing 1 Br at 2.73 Å (O–H···Br 131°)", "H2, H3, H4, H8, H9, H12, H13, H14 and H17": "1 C at 1.09 to 1.10 Å", "H5, H11, H15, H16 and H18": "1 N at 1.02 to 1.03 Å, facing 1 Br at 2.51 to 2.73 Å (N–H···Br 128 to 167°)", "H6 and H10": "1 N at 1.03 to 1.04 Å, facing 1 O at 1.93 to 1.96 Å (N–H···O 159 to 172°)", "H7": "1 O at 0.98 Å, facing 1 Br at 2.36 Å (O–H···Br 171°)", "Pd1": "4 Br (2 at 2.45 and 2 at 2.46 Å) [PdBr₄ square]", "Pd2": "2 N at 2.05 and 2.07 Å (95° apart) and 2 Br at 2.45 and 2.46 Å [PdN₂Br₂ square, angles 86 to 95°]", "C1, C4 and C5": "1 H at 1.09 to 1.10 Å, 1 N at 1.48 to 1.50 Å and 2 C at 1.52 Å", "C2, C3 and C6": "2 H at 1.09 to 1.10 Å (107 to 108° apart) and 2 C at 1.52 Å (C–C–C 112 to 113°)", "O": "2 H at 0.97 and 0.98 Å (103° apart)", "Br1, Br2 and Br3": "1 Pd at 2.45 to 2.46 Å", "Br4": "1 H at 2.36 Å (bonded to another atom) and 1 Pd at 2.45 Å"}, "lowest_mixture_of_other_formulas": [{"formula": "NH4Br", "space_group": "P-43m", "share_of_atoms": 0.537, "formation_energy_eV_per_atom": -0.6, "structure_is_from": "the Materials Project"}, {"formula": "C", "share_of_atoms": 0.152}, {"formula": "CH4", "space_group": "I-43m", "share_of_atoms": 0.137, "formation_energy_eV_per_atom": -0.258, "structure_is_from": "the Materials Project"}, {"formula": "(H3O)Br·2H2O", "space_group": "Cc", "share_of_atoms": 0.11, "formation_energy_eV_per_atom": -0.978, "structure_is_from": "the Materials Project"}, {"formula": "Pd", "share_of_atoms": 0.035}, {"formula": "PdBr2", "space_group": "P2_1/c", "share_of_atoms": 0.03, "formation_energy_eV_per_atom": -0.4, "structure_is_by_analogy": true}], "energy_above_that_mixture_meV_per_atom": 95}, "measured": ["Measured at 150 K: a = 8.831 Å, b = 8.878 Å, c = 11.510 Å, α = 69.09°, β = 76.25° and γ = 60.90° (Seeber et al., Dalton Transactions, 2003; COD 7013422). The relaxed volume is 2.2% smaller. In the measured cell, the relaxed fractional coordinates put every atom but H within 0.13 Å of its measured place, and every H within 0.43 Å. A measured place of H is often rough, above all where it was found with X-rays, which hardly see H and put it too near the atom that it is bonded to."], "notes_on_the_results": {"notes": ["DFT reaches this structure both by itself and after a learned potential has taken the relaxation's first steps. No distortion of lower symmetry was looked for, except any that an order of spins or orbitals brings, so the crystal may be unstable against one.", "The strongest bonds, judged by their lengths, form separate PdC₆N₃H₁₆Br₂, PdBr₄ and H₂O groups, and the shortest contact between those is H–O at 1.93 Å. Between atoms other than H it is N–O at 2.95 Å.", "The formation energy is relative to N₂ molecules, H₂ molecules, fcc Pd (ferromagnetic in r²SCAN+rVV10, unlike the real metal; the moments lower that metal by about 10 meV per Pd atom), graphite, O₂ molecules and solid Br₂.", "No moments survive from a start with parallel spins.", "The band gap is direct, at the zone-boundary point k = (0, 0.5, 0). The conduction bands are as low at the zone-boundary point k = (0, 0, 0.5), to within 0.01 eV. Here k is in the reciprocal axes of the conventional cell.", "In our tests on crystals of molecules, so narrow a gap in r²SCAN+rVV10 was typically 25 to 40% narrower than HSE06's."]}, "run_times": {"relaxation_and_ground_state": ["The learned potential PET-MAD, first guess at the structure, which DFT may not use (67 atoms): 40 s on 4 vCPUs (Intel Xeon).", "r²SCAN+rVV10 single point, 2 runs (67 atoms, spin-polarised): 13 s (12 k-points) and 19 s (18 k-points) on 16 vCPUs (AMD EPYC).", "r²SCAN+rVV10 relaxation, 3 runs (67 atoms): from 24 s (12 k-points, 9 steps) to 41 s (75 k-points, 2 steps) on 16 vCPUs (AMD EPYC), summing to 1.7 min.", "r²SCAN+rVV10 single point with band energies, 3 runs (67 atoms, 18 k-points): from 16 s (bands at 15 k-points) to 38 s (bands at 96 k-points) on 16 vCPUs (AMD EPYC), summing to 75 s.", "Together these used 59 vCPU-minutes."]}}